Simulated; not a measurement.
{"step": "Ga–H + HF → Ga–F + H₂", "site": "a dangling bond on Ga, backed by three N", "place": "0.6 Å into the Al₀.₂₅Ga₀.₇₅N from interface 1, the metal face, (0001), of Al₀.₂₅Ga₀.₇₅N under Si₃N₄", "stack": "Si₃N₄ on the polar faces of Al₀.₂₅Ga₀.₇₅N", "series": ["a molecule that takes the H off one passivated site (at H160, a dangling bond on Ga, backed by three N) in a stack of Si₃N₄ on the polar faces of Al₀.₂₅Ga₀.₇₅N, by the molecule", "the step X–H + HF → X–F + H₂ (X is the site's own atom), at the dangling bonds in a stack of Si₃N₄ on the polar faces of Al₀.₂₅Ga₀.₇₅N", "X–H + HF → X–F + H₂ (X is the site's own atom), at the dangling bond that H160 leaves in a stack of Si₃N₄ on the polar faces of Al₀.₂₅Ga₀.₇₅N, and in stacks of the same bonding, by the channel's share of Al"], "model": "The clean cell has 292 atoms and is 11.5 × 11.5 Å in the plane. It repeats 12 Å of Al₀.₂₅Ga₀.₇₅N and 11 Å of amorphous Si₃N₄, with no vacuum. In the plane the Al₀.₂₅Ga₀.₇₅N has r²SCAN's lattice constant of GaN (a = 3.184 Å). About a quarter of each plane's cations are Al, at random, but its band edges are an ordered alloy's. The film is one small network of about 3.0 g/cm³, which stands in for the glass. 10% of its atoms are H, which its band edges and permittivity leave out. Interface 1 has ten Ga–N and three Al–N bonds to the film. Interface 2 has seven N–Si bonds to the film, with three threefold N atoms left unbonded to it. Both faces' bonding was chosen by counting electrons, to fill every bond and to offset the crystal's polarisation. In r²SCAN the highest filled level, which lies mostly on N in the film, is 0.5 eV over the channel's valence edge. The cell has one twofold N atom, five fourfold N atoms and one fivefold Si atom. The cell has the bonds of a model of Si₃N₄ on the polar faces of GaN. That is one of 48 networks that were annealed by switching bonds under a model of springs, with 21 H atoms on chosen sorts of site. The learned potential PET-MAD relaxed the lowest, and r²SCAN chose among eight for a low energy, a clean gap, a small field in the channel and a usual density. The cell was aged until 47 anneals and pushes with PET-MAD proposed nothing that r²SCAN put 0.01 eV lower. r²SCAN then relaxed its atoms and its period. A real interface has many local structures, and this is only one.", "method": "Plane-wave PAW DFT in our DFT code, with waves that fade out about a cutoff of 510 eV and end at 561, the one k-point (¼, ¼, ¼) and 0.01 eV of Gaussian smearing. A model of springs sketched routes for this step, with its possible partners and the sides from which they meet. PET-MAD and another learned potential followed those, and proposed 1 route. The meta-GGA r²SCAN took a single point at each one's top, and relaxed the ends of each, with all atoms free in a fixed lattice. It ran a climbing-image nudged elastic band of five inner images on 1 of them. The screened hybrid HSE06 then relaxed that route's ends and band again. The values in the double range-separated hybrid HISS are single points on HSE06's structures. The values in r²SCAN+rVV10 and the GGA RPBE are single points on r²SCAN's structures. The periodic images of each stage's fitted dipole are removed by this study's own model of layered dielectrics. Every functional's start, top and end were solved with a search for lower electronic states. This is one step at one site of one model, and another mechanism can be lower. The energies have no vibrations, tunnelling or temperature.", "known_errors": "Against 10 measured activation energies of H₂'s reaction with dangling bonds and of the H's loss, with zero-point terms, HSE06 was 0.35 eV off on average (16% of their size). That missed our marks, but beat predicting no change between like cases. The others' mean misses were: HISS 0.36 eV (17%), r²SCAN 0.39 eV (18%). At the Si and Ge of a channel, its barriers counted from H₂ in the gas were on average 0.33 eV too low (21%), and its energies to free an H atom 0.48 eV too high (18%). Some of the measured barriers count from H₂ dissolved in the oxide, which could move that first error by 0.1 eV (6%) either way. Those are all in Si, SiGe, SiC or SiO₂, and no other material's, passivant's or step's energy was checked. In 162 cases drawn at random, a wider search from another seed found a top over 0.1 eV lower in r²SCAN for 11, by up to 1.05 eV (65% of its barrier). In 124 cases, VASP's r²SCAN barrier on the same structures differed by 0.01 eV on average (0.9%). A site alone was relaxed once from the clean stack's structure, with no search for lower forms. ", "notes": ["In HSE06 and r²SCAN the step between the relaxed ends differs from its name, as Si201–F294 also forms.", "In HSE06 and r²SCAN the start reacted as it relaxed, so it was relaxed again with Ga137–F294 and H293–H295 held apart, at about a learned potential's distance. It is no minimum, and energies that count from it depend on that distance.", "In HSE06 and r²SCAN the program warned that the band's barrier is doubtful.", "In HSE06 and r²SCAN no point of the path is higher than its start, which stands for the top."], "conventions": "The reaction energy is the end's less the start's. Each is this route's own local minimum, with the reactants or the products side by side, and their lowest form can lie well under it. Atoms keep their numbers in the clean stack, but for added ones and the site's own H, which follow those, and z runs across the layers. Each near atom is given in one periodic image, so a bond may cross the cell's edge. An IAO charge is an atom's charge in our DFT code's intrinsic atomic orbitals.", "bonds_in_HSE06": {"broken": ["Ga137–H293", "F294–H295"], "formed": ["Ga137–F294", "Si201–F294", "H293–H295"]}, "barrier_eV": {"HSE06": 0.0, "HISS": 0.0, "r²SCAN": 0.0, "r²SCAN+rVV10": 0.0, "RPBE": 0.0}, "reverse_barrier_eV": {"HSE06": 2.45, "HISS": 2.51, "r²SCAN": 2.52, "r²SCAN+rVV10": 2.51, "RPBE": 2.48}, "reaction_energy_eV": {"HSE06": -2.45, "HISS": -2.51, "r²SCAN": -2.52, "r²SCAN+rVV10": -2.51, "RPBE": -2.48}, "eV over the neutral passivated site alone and HF in the gas": {"start": {"HSE06": 2.09, "HISS": 2.03, "r²SCAN": 1.87, "r²SCAN+rVV10": 1.67, "RPBE": 2.64}, "top": {"HSE06": 2.09, "HISS": 2.03, "r²SCAN": 1.87, "r²SCAN+rVV10": 1.67, "RPBE": 2.64}, "end": {"HSE06": -0.36, "HISS": -0.48, "r²SCAN": -0.65, "RPBE": 0.16}}, "eV over the neutral passivated site alone and H₂ in the gas": {"end": {"r²SCAN+rVV10": 0.7}}, "agreement_of_the_functionals": {"spread_of_the_barrier": "0.00 eV, where HSE06's barrier is 0.00 eV", "all_give_the_reaction_energy_one_sign": true}, "paths": {"HSE06": {"distance_along_it_angstrom": [0.0, 1.25, 2.3, 3.83, 5.17, 6.11, 7.13], "uncorrected_energy_eV": [0.0, -0.3, -1.15, -1.28, -1.88, -2.42, -2.44], "lengths_angstrom": {"Ga137–H293": [1.6, 1.72, 2.28, 2.36, 2.49, 2.53, 2.69], "Ga137–F294": [2.36, 2.48, 2.08, 1.88, 1.85, 2.01, 2.01], "Si201–F294": [2.89, 3.15, 3.48, 3.19, 2.32, 1.78, 1.78], "H293–H295": [1.7, 1.11, 0.76, 0.75, 0.75, 0.75, 0.75], "F294–H295": [0.94, 1.02, 1.83, 2.1, 2.1, 2.17, 2.11]}}, "r²SCAN": {"distance_along_it_angstrom": [0.0, 1.12, 2.23, 3.58, 4.75, 5.78, 6.77], "uncorrected_energy_eV": [0.0, -0.33, -1.28, -1.38, -1.88, -2.48, -2.52], "lengths_angstrom": {"Ga137–H293": [1.59, 1.73, 2.33, 2.36, 2.48, 2.54, 2.68], "Ga137–F294": [2.36, 2.46, 2.02, 1.88, 1.84, 2.0, 2.0], "Si201–F294": [2.89, 3.13, 3.44, 3.15, 2.42, 1.79, 1.78], "H293–H295": [1.7, 1.05, 0.75, 0.75, 0.74, 0.74, 0.75], "F294–H295": [0.95, 1.06, 1.89, 2.08, 2.08, 2.1, 2.11]}}}, "hydrogen's_vibrations_in_r²SCAN": {"moving_atoms_with_all_others_held": ["H293", "H295"], "harmonic_modes_per_cm": {"start": ["187i", 545, 782, 1131, 1766, 3384], "top": ["187i", 545, 782, 1131, 1766, 3384], "end": [421, 608, 627, 716, 783, 4249]}, "zero_point_energy_to_add_eV": {"barrier": {"H": 0.0, "D": 0.0}, "reverse_barrier": {"H": 0.013, "D": 0.009}, "reaction_energy": {"H": -0.013, "D": -0.009}}}, "electrons_in_HSE06": {"gap of Al₀.₂₅Ga₀.₇₅N, eV": 3.72, "start": {"iao_charges": {"H293": -0.19, "F294": -0.41, "H295": 0.45, "Ga137": 0.67}}, "top": {"iao_charges": {"H293": -0.19, "F294": -0.41, "H295": 0.45, "Ga137": 0.67}}, "end": {"iao_charges": {"H293": 0.06, "F294": -0.49, "H295": -0.01, "Ga137": 0.94}}}, "ends_in_HSE06": {"start": [{"atom": "H293", "bonds_angstrom": {"Ga137": 1.602}}, {"atom": "F294", "bonds_angstrom": {"H295": 0.942}}, {"atom": "H295", "bonds_angstrom": {"F294": 0.942}}, {"atom": "Ga137", "bonds_angstrom": {"H293": 1.602, "N121": 1.963, "N124": 1.98, "N132": 2.012}, "bond_angles_degrees": [89.3, 103.2, 104.8, 111.1, 115.5, 133.0]}], "end": [{"atom": "H293", "bonds_angstrom": {"H295": 0.748}}, {"atom": "F294", "bonds_angstrom": {"Si201": 1.778, "Ga137": 2.007}, "bond_angles_degrees": [138.1]}, {"atom": "H295", "bonds_angstrom": {"H293": 0.748}}, {"atom": "Ga137", "bonds_angstrom": {"N121": 1.918, "N124": 1.921, "N132": 1.924, "F294": 2.007}, "bond_angles_degrees": [94.2, 98.8, 110.9, 114.5, 118.1, 118.6]}]}, "near_atoms_in_HSE06_angstrom": {"start": {"H295": [0.0, 0.0, 0.0], "F294": [0.74, -0.52, -0.27], "H293": [0.14, 1.52, -0.75], "N291": [-1.34, 0.5, 1.58], "N240": [-1.16, -2.03, 0.06], "Ga137": [0.45, 0.85, -2.18], "Si229": [-1.67, -1.18, 1.37], "Si203": [0.12, 0.97, 2.38], "N241": [1.79, 0.33, 2.03], "H154": [1.7, -2.13, 0.22], "Ga142": [-1.62, -1.59, -1.94], "H159": [-2.72, 1.27, -0.57], "N121": [0.21, -2.76], "Si201": [2.8, 1.22, 0.75], "N281": [0.43, 2.54, 1.93], "N272": [3.25, -0.05, -0.35], "N132": [1.73, -0.58, -2.78], "N153": [1.51, -3.04, -0.22], "H186": [-2.47, 2.43, 0.51], "Al144": [1.39, -2.38, -2.17], "Al136": [-2.6, 1.49, -2.16], "N157": [2.66, 2.94, -0.03], "Si193": [-0.75, 3.71, 1.33], "N124": [0.98, 2.63, -2.87], "N261": [0.03, 4.09, -0.13], "N185": [-2.36, 3.17, 1.22], "Ga138": [-0.33, 3.85, -2.01], "N122": [-2.12, 3.28, -2.67], "N92": [0.46, 0.81, -5.28]}, "top, those over 0.1 Å from the start": {}, "end, those over 0.1 Å from the start": {"H295": [-0.73, 2.08, -0.59], "F294": [1.06, 0.98, -0.39], "H293": [-1.18, 1.52, -0.39], "N291": [-1.44, 0.6, 1.6], "N240": [-0.94, -1.83, 0.03], "Ga137": [0.53, 0.76, -2.32], "Si229": [-1.62, 1.33], "N241": [1.7, 0.24, 1.99], "H154": [1.76, -2.05, 0.15], "H159": [-2.95, 1.11, -0.59], "Si201": [2.55, 0.57], "N272": [3.18, -0.28, -0.38]}}, "run_times": ["r²SCAN relaxation in our DFT code (292 atoms): 58 s on 16 vCPUs (AMD EPYC).", "r²SCAN single point with a search for lower states in our DFT code, 4 runs (292 to 294 atoms): 137 to 3,052 s each on 16 vCPUs (AMD EPYC, Intel Xeon).", "sketches of the reaction's routes from a model of springs: 5 s on 2 vCPUs (AMD EPYC).", "searches for saddles and their ends with a learned potential, and not DFT (294 atoms): 34 s on one shared H100.", "search of the reaction's routes with the learned potential PET-MAD (294 atoms): 1,650 s on 16 vCPUs (AMD EPYC).", "r²SCAN single point in our DFT code (294 atoms): 60 s on 16 vCPUs (Intel Xeon 6975P-C).", "r²SCAN relaxation of a reaction's end in our DFT code, 4 runs (292 to 294 atoms): 140 to 557 s each on 16 vCPUs (AMD EPYC, Intel Xeon).", "r²SCAN elastic band in our DFT code (294 atoms): 3,102 s on 16 vCPUs (Intel Xeon).", "HSE06 relaxation in our DFT code (292 atoms): 342 s on 16 vCPUs (AMD EPYC).", "HSE06 single point with a search for lower states in our DFT code (292 atoms): 37 s on one H200.", "HSE06 relaxation of a reaction's end in our DFT code, 4 runs (292 to 294 atoms): 409 to 2,468 s each on 16 vCPUs (AMD EPYC, Intel Xeon).", "HSE06 elastic band in our DFT code (294 atoms): 4,200 s on 32 vCPUs (AMD EPYC 9755).", "HSE06 single point with a search for lower states in our DFT code, 3 runs (292 to 294 atoms): 37 to 39 s each on one H100.", "HISS single point with a search for lower states in our DFT code, 2 runs (294 atoms): 1,318 to 2,177 s each on 32 vCPUs (Intel Xeon).", "HISS single point with a search for lower states in our DFT code (292 atoms): 59 s on one H200.", "HISS single point with a search for lower states in our DFT code (292 atoms): 51 s on one H100.", "RPBE single point with a search for lower states in our DFT code, 4 runs (292 to 294 atoms): 109 to 231 s each on 16 vCPUs (AMD EPYC, Intel Xeon).", "r²SCAN+rVV10 single point with a search for lower states in our DFT code, 4 runs (292 to 294 atoms): 163 to 242 s each on 16 vCPUs (AMD EPYC, Intel Xeon).", "r²SCAN displacements of hydrogen in our DFT code, 2 runs (294 atoms): 747 to 803 s each on 16 vCPUs (Intel Xeon)."]}